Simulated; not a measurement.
{"formula": "Ca3Fe2Ge3O12", "space_group": "Ia-3d", "property": "relaxed structure and formation energy", "method": {"name": "r²SCAN+U (U = 2.5 eV on Fe)", "program": "dft", "known_error": "On oxides and halides with a U in our tests, it missed measured formation enthalpies by 0.03 eV per atom and volumes by 1% on average. Its competing phases and elements may have used any of our builds. Put on one zero, their energies agreed within 0.13 meV per atom in nine of ten, but about one magnetic run in fifty ended in another state."}, "notes": ["A learned potential took the relaxation's first steps, and DFT finished it. No distortion of lower symmetry was looked for, except any that an order of spins or orbitals brings, so the crystal may be unstable against one.", "The hull is built from a list of measured and predicted phases of these elements, in the same method. Most of those were relaxed by a learned potential and then loosely by DFT, which in a few left the potential's cell as it was.", "The energies of the metals with a U, and of O₂, F₂ and Cl₂, each have a shift that is fitted to measured formation enthalpies.", "The formation energy is relative to fcc Ca, Fe's fitted energy, diamond Ge and O₂'s fitted energy.", "Our list of phases has no other structure of this formula, so none was compared.", "Its gap is called direct or indirect in the zone of the magnetic cell, which is twice as large as the crystal's primitive cell and folds its bands.", "In our tests on oxides, the gap in r²SCAN with a U missed measured ones by 0.5 eV on average, and was about as often too wide as too narrow.", "r²SCAN+U can choose the wrong magnetic order, or give one to a crystal that really has none."], "values": {"formation_energy_eV_per_atom": -2.442, "energy_above_hull_meV_per_atom": 0, "band_gap_eV": 2.84, "gap_is_direct": false, "least_direct_gap_eV": 2.89, "density_g_per_cm3": 4.54, "volume_Å3_per_atom": 11.74, "magnetic_order": "antiferromagnetic", "kind_of_order_is_decided_in_this_method": true, "net_moment_μB_per_formula_unit": 0.0, "dimensions_of_bonding": 3, "is_polar": false, "nearest_neighbours_Å": {"Ge–O": 1.77, "Fe–O": 2.03, "Ca–O": 2.39}, "neighbours": {"Ca": "8 O (4 at 2.39 and 4 at 2.51 Å)", "Fe": "6 O at 2.03 Å [FeO₆ octahedron]", "Ge": "4 O at 1.77 Å [GeO₄ tetrahedron, angles 101 to 114°]", "O": "1 Ge at 1.77 Å, 1 Fe at 2.03 Å (Ge–O–Fe 131°) and 2 Ca at 2.39 and 2.51 Å"}, "shortest_distances_of_other_pairs_Å": {"Ca–Ge": 3.08, "Ca–Fe": 3.45, "Fe–Ge": 3.45, "Ca–Ca": 3.78, "Ge–Ge": 3.78}, "lowest_mixture_of_other_formulas": [{"formula": "CaGeO3", "space_group": "I4_1/a", "share_of_atoms": 0.75, "formation_energy_eV_per_atom": -2.624, "structure_is_from": "the Materials Project"}, {"formula": "Fe2O3", "space_group": "R-3c", "share_of_atoms": 0.25, "formation_energy_eV_per_atom": -1.703, "structure_is_from": "the Materials Project"}], "energy_above_that_mixture_meV_per_atom": -48}, "measured": ["Measured at 300 K: a = 12.321 Å (Lévy and Barbier, Acta Crystallographica C, 1999; COD 2009000). The relaxed volume is 0.4% larger. In the measured cell, the relaxed fractional coordinates put every atom within 0.01 Å of its measured place.", "The measured refractive index is 1.932, for visible light, by grain immersion, on a powder (Swanson et al., NBS Circular 539, 1960).", "Measured: volume 11.69 Å³/atom (300 K, diffraction)."], "structure": {"cell": {"a": 12.339}, "sites": [["Ca", "24c", 0.125, 0, 0.25], ["Fe", "16a", 0, 0, 0], ["Ge", "24d", 0.375, 0, 0.25], ["O", "96h", 0.0341, 0.9485, 0.8477]], "relaxed_in": "r²SCAN+U (U = 2.5 eV on Fe)", "before_relaxation": {"source": "a measured one from the Crystallography Open Database", "space_group": "Ia-3d", "cell": {"a": 12.321}, "sites": [["Ca", "24c", 0.125, 0, 0.25], ["Fe", "16a", 0, 0, 0], ["Ge", "24d", 0.375, 0, 0.25], ["O", "96h", 0.0341, 0.949, 0.8483]]}}, "notes_on_the_results": {"notes": ["Through its 8 O, Ca shares edges with 4 Ca, 4 Fe and 2 Ge, and corners with 4 Ge. Through its 6 O, Fe shares edges with 6 Ca, and corners with 6 Ge. Through its 4 O, Ge shares edges with 2 Ca, and corners with 4 Ca and 4 Fe.", "The relaxed crystal is itself among the listed phases, one from the Materials Project, and the Materials Project or the COD lists a sample in its space group.", "Occupations of the d shells' natural orbitals, out of 1 for each spin, with U = 2.5 eV on Fe: Fe, majority 1.00 × 3, 0.99 × 2 and minority 0.24 × 2, 0.09 × 2, 0.07."]}, "run_times": {"relaxation_and_ground_state": ["The learned potential PET-OMat, first guess at the structure, which DFT may not use (80 atoms): 12 s on 4 vCPUs (Intel Xeon).", "r²SCAN+U single point, 22 runs (spin-polarised): from 15 s (80 atoms, 3×3×3 k-mesh, light settings) to 2.7 min (80 atoms, 4×4×4 k-mesh) on 16 vCPUs (AMD EPYC), summing to 17 min.", "r²SCAN+U relaxation (80 atoms, 3×3×3 k-mesh, spin-polarised, 5 steps): 32 s on 16 vCPUs (AMD EPYC).", "r²SCAN+U single point (80 atoms, 3×3×3 k-mesh, light settings): 24 s on 16 vCPUs (AMD EPYC).", "r²SCAN+U single point with band energies, 2 runs (160 atoms, 32 k-points, spin-polarised): 3.2 min (bands at 4 k-points) and 4.0 min (bands at 6 k-points) on 16 vCPUs (AMD EPYC).", "Together these used 6.6 vCPU-hours."]}}